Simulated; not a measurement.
{"defect": "a dangling bond on Si, backed by two N and one O", "passivant": "S", "place": "0.7 Å into the amorphous Si₃N₄ from interface 2, Si₃N₄ under SiO₂", "stack": "SiO₂ on Si₃N₄", "series": ["one dangling bond's passivants (at H93, a dangling bond on Si, backed by two N and one O) in a stack of SiO₂ on Si₃N₄, by the passivant", "S on the dangling bonds in a stack of SiO₂ on Si₃N₄"], "model": "The clean cell has 264 atoms and is 11.3 × 11.3 Å in the plane. It repeats 14 Å of amorphous Si₃N₄ and 12 Å of amorphous SiO₂, with no vacuum. The two glasses are one small, fully bonded network, of about 2.8 g/cm³ in the nitride and 2.3 in the oxide. 7% of the nitride's atoms are H, which its band edges and permittivity leave out. The cell is one of 48 networks that were annealed by switching bonds under a model of springs, with 11 H atoms on chosen sorts of site. The learned potential PET-MAD relaxed the lowest, and r²SCAN chose among eight for a low energy, a clean gap and a usual density. The cell was aged until 47 anneals and pushes with PET-MAD proposed nothing that r²SCAN put 0.01 eV lower. r²SCAN then relaxed its atoms and its period. A real interface has many local structures, and this is only one.", "method": "Plane-wave PAW DFT in our DFT code, with waves that fade out about a cutoff of 510 eV and end at 561, the one k-point (¼, ¼, ¼) and 0.01 eV of Gaussian smearing. The meta-GGA r²SCAN and the screened hybrid HSE06 each relaxed all the atoms, at a fixed lattice. The learned potential PET-MAD, which knows no charge, relaxed 12 starts of the bare defect and 40 with the passivant, and proposed their forms. Rough neutral single points, and then the relaxed states' orbitals, suggested which charges could be stable with the Fermi level between about -1.6 and 5.1 eV on HSE06's scale below. No charge past ±4 was tried, nor past ±2 in a cell that differs from the clean one only by an O atom or an added H. r²SCAN relaxed the likeliest forms, and any that were built by rule, with the charge +1, 0, −1 or −2 when bare and +3, +2, +1, 0 or −1 with the passivant. In each charge that the passivated one held, it also relaxed any new form among the lowest two that another learned potential found from those forms and 32 or more distortions. For the passivated defect that search had two rounds, whose starts and forms are counted together, repeats included. The second had more and other distortions, and handed up to twice as many forms to r²SCAN. HSE06 relaxed the lowest of them, and further starts. Each charge's lowest state was then solved again with a free spin and a search for lower electronic states. A charge counts only if it stays at the defect, and its periodic images are removed by this study's own solution of Komsa and Pasquarello's model for layered dielectrics. The single points are only of the charges that HSE06 holds. So small a cell can't show a shallow level. A layer's band edges are calculated apart, in the same functional on a k-mesh, and lined up by the potential at its inner atoms. They are the bulk material's, and lack a thin layer's confinement, though a monolayer's are those of the lone sheet. A crystal's have r²SCAN's shift from spin–orbit coupling, which nothing else has, and a glass's lie in the tails of its bands. No energy has vibrations or temperature.", "known_errors": "Against 10 measured activation energies of H₂'s reaction with dangling bonds and of the H's loss, with zero-point terms, HSE06 was 0.35 eV off on average (16% of their size). That missed our marks, but beat predicting no change between like cases. The others' mean misses were: HISS 0.36 eV (17%), r²SCAN 0.39 eV (18%). At the Si and Ge of a channel, its barriers counted from H₂ in the gas were on average 0.33 eV too low (21%), and its energies to free an H atom 0.48 eV too high (18%). Some of the measured barriers count from H₂ dissolved in the oxide, which could move that first error by 0.1 eV (6%) either way. Those are all in Si, SiGe, SiC or SiO₂, and no other material's, passivant's or step's energy was checked. r²SCAN's anharmonic X–H stretches were on average 2.6% from 12 measured ones, some of them on free surfaces. That failed our check, as it did no better between like cases than predicting no change. Against 10 measured levels of dangling bonds at Si and SiC under SiO₂, HSE06 was 0.58 eV off on average (28% of the gap). That failed our check, as it did no better between like cases than predicting no change. On Si its +1/0 levels were on average 0.31 eV too low (28%), and its 0/−1 levels 0.13 eV too high (12%). On SiC those of a C adatom over a second-layer C, which may not be the measured centre, were 2.01 eV too high (62%). Against 46 measured levels of main-group defects in bulk crystals, placed in the middle of such stacks' channels, HSE06 gave a value for 43, and was 0.13 eV off on average (7% of the gap). That missed our marks, but beat predicting no change between like cases. Against 24 measured levels of transition metals placed likewise, HSE06 was 0.18 eV off on average (13% of the gap). That passed our check. Against 9 measured levels in insulators, which are less surely assigned, HSE06 gave a value for 7, and was 0.54 eV off on average (8% of the insulator's calculated gap), mostly too low. That missed our marks, but beat predicting no change between like cases. Against 36 measured valence offsets at insulators, HSE06 was 0.73 eV off on average (36% of their size), mostly too low. That missed our marks, but beat predicting no change between like cases. HSE06's isotropic hyperfine couplings were a median of 22% from 9 measured ones. That missed our marks, but beat predicting no change between like cases. This stack's HSE06 barrier for holes from amorphous Si₃N₄ into amorphous SiO₂, as a mean over its interfaces, is 0.28 eV (11%) under one laboratory's measurement. At the nitride's K centre (a dangling bond on Si with three N behind it), HSE06 had the neutral's spin on that Si, as measured, at 6 of 6 sites, and the measured negative U at 2 of 6 sites (with no value at 1). The mean of its two levels was 1.22 eV too low (27% of the gap). This is no independent check. A 4×4 k-mesh moved r²SCAN's formation energies of seven defects by up to 0.03 eV (about 1%) in a stack on Si that is 12 Å wide, and a Si vacancy's by 0.18 eV (about 5%) in one of 11 Å. The search for forms had one round unless the method says two, and it can miss a lower one, above all in a glass. After one round, a harder search put some charge over 0.1 eV lower in r²SCAN in 18 of 70 random defects, by 0.55 eV on average (19% of those formation energies) and up to 1.3. After two, a third round did so in 8 of 50 others, by 0.47 eV on average (23% of those formation energies) and up to 1.0. A state with fewer than two unpaired electrons had our DFT code's light search for lower electronic states, and its standard one lowered none of 180 such states. In 139 defects, VASP's r²SCAN levels on the same structures differed by 0.02 eV on average (0.8% of the first layer's HSE06 gap). In 73 cases drawn at random, a wider search from another seed found a passivated form over 0.1 eV lower in r²SCAN for 21, by up to 3.44 eV (74% of its binding energy). In 69 cases, VASP's r²SCAN binding energy on the same structures differed by 0.03 eV on average (0.5%).", "notes": ["The stack was built round an H atom at this site, so a larger passivant may have less room than one that was there as the insulator grew.", "In each charge the search preferred forms in which the passivant stays as a cap on that atom. One with other bonds can be lower.", "In HSE06 the passivant isn't only a cap, as it also bonds to other atoms: in charge +1, O224. Such a charge's energies aren't those of one bond.", "Bare: In charge +1 it lies 1.9 Å into the amorphous Si₃N₄ from interface 2, Si₃N₄ under SiO₂.", "With the passivant: In r²SCAN charge +1 lies 1.17 eV lower, by its relaxation alone, once the defect has moved to a site nearby, which isn't counted here.", "With the passivant: The defect may have further levels in its own layer's wider gap, since a charge whose orbital lies in the bands of amorphous Si₃N₄ can't be kept on it here.", "With the passivant: At a level outside the gap of amorphous Si₃N₄, one of the two charges would in time give its carrier to those bands. It stays at the defect here, since this thin cell's gap is wider or its own atoms hold it."], "conventions": "Edges, levels and orbitals count from each functional's own valence edge of amorphous Si₃N₄, where that layer comes nearest to the bare defect. A built-in field makes that edge vary with depth, which moves any energy that changes the charge. A binding energy is what it takes to remove the passivant, and a reaction energy is negative where passivation gives energy off. A solid element has its r²SCAN structure, a dense k-mesh, and no spin unless it's Cr, Mn, Fe, Co or Ni. An energy at an edge or at mid-gap has the Fermi level there in amorphous Si₃N₄, and each defect in its lowest held charge. Atoms keep their numbers in the clean stack, added ones follow those, and z runs across the layers. Each near atom is at its periodic image nearest the defect, so a bond may cross the cell's edge. An IAO charge is an atom's charge in our DFT code's intrinsic atomic orbitals.", "band_edges_eV": {"HSE06": {"amorphous Si₃N₄": {"valence": 0.0, "conduction": 4.44}, "amorphous SiO₂": {"valence": -2.33, "conduction": 5.14}}, "HISS": {"amorphous Si₃N₄": {"valence": 0.0, "conduction": 5.27}, "amorphous SiO₂": {"valence": -2.54, "conduction": 6.0}}, "TASK": {"amorphous Si₃N₄": {"valence": 0.0, "conduction": 4.51}, "amorphous SiO₂": {"valence": -2.29, "conduction": 6.21}}, "r²SCAN": {"amorphous Si₃N₄": {"valence": 0.0, "conduction": 3.55}, "amorphous SiO₂": {"valence": -2.11, "conduction": 4.26}}}, "binding_energy_eV": {"against a free S atom": {"with both in charge +1": {"HSE06": 1.05, "HISS": 0.98, "r²SCAN": 1.37}, "with both in charge 0": {"HSE06": 3.12, "HISS": 3.12, "r²SCAN": 3.36}, "with both in charge −1": {"HSE06": 3.68, "HISS": 3.78, "r²SCAN": 3.92}, "at the valence edge": {"HSE06": 1.09, "HISS": 0.98, "r²SCAN": 2.14}, "at mid-gap": {"HSE06": 3.53, "HISS": 3.39, "r²SCAN": 3.92}, "at the conduction edge": {"HSE06": 3.68, "HISS": 3.78, "r²SCAN": 3.92}}}, "reaction_energy_at_mid-gap_eV": {"exchanging atoms with orthorhombic S₈": {"HSE06": -0.69, "HISS": -0.7, "r²SCAN": -0.97}, "from H₂S, giving off H₂": {"HSE06": -0.26, "HISS": -0.2, "r²SCAN": -0.69}}, "effect on the gap of amorphous Si₃N₄": {"bare, it has a deep level in the gap; with the passivant, it has a deep level in the gap": ["HSE06", "HISS", "TASK", "r²SCAN"]}, "lowest_held_charges_as_the_Fermi_level_rises_through_that_gap": {"bare": {"HSE06": ["+1", "0", "−1"], "HISS": ["+1", "0", "−1"], "TASK": ["+1", "0", "−1"], "r²SCAN": ["+1", "0", "−1"]}, "passivated": {"HSE06": ["0", "−1"], "HISS": ["+1", "0", "−1"], "TASK": ["0", "−1"], "r²SCAN": ["0", "−1"]}}, "charge_transition_levels_eV": {"bare": {"+1/0": {"HSE06": 2.04, "HISS": 2.4, "TASK": 1.44, "r²SCAN": 1.23}, "0/−1": {"HSE06": 2.37, "HISS": 3.03, "TASK": 1.94, "r²SCAN": 1.71}}, "passivated": {"+1/0": {"HSE06": -0.04, "HISS": 0.25, "TASK": -1.02, "r²SCAN": -0.77}, "0/−1": {"HSE06": 1.81, "HISS": 2.37, "TASK": 1.01, "r²SCAN": 1.16}}}, "agreement_of_the_functionals": {"spread_of_the_binding_energy_at_mid-gap": "0.53 eV, or 15% of HSE06's binding energy", "all_give_the_reaction_with_the_elements_one_sign": true}, "bare_at_mid-gap_in_HSE06": [{"charge": "0", "net_spin_moment_mu_B": 1, "atoms": [{"atom": "Si92", "bonds_angstrom": {"O260": 1.639, "N37": 1.697, "N3": 1.844}, "bond_angles_degrees": [88.9, 113.8, 115.3], "iao_charge": 1.2, "iao_charge_in_the_clean_stack": 1.37}], "largest_move_of_a_host_atom_angstrom": {"within 5 Å": 0.05, "beyond": 0.03}, "hirshfeld_spins": {"Si92": 0.62}, "hyperfine_couplings_MHz": [{"atom": "Si92", "isotope": "Si-29", "isotropic": -1103.6, "principal_values": [-1223.1, -1044.6, -1043.2]}, {"atom": "O260", "isotope": "O-17", "isotropic": -47.3, "principal_values": [-75.6, -33.8, -32.6]}, {"atom": "N37", "isotope": "N-14", "isotropic": 32.1, "principal_values": [28.9, 29.4, 37.9]}, {"atom": "N3", "isotope": "N-14", "isotropic": 22.9, "principal_values": [18.7, 18.8, 31.2]}], "localised_orbitals": [{"eV": 0.72, "spin": "up", "filling": 1.0, "share_on_the_near_atoms": 0.92, "largest_shares": {"Si92": 0.53, "N3": 0.11, "O260": 0.09, "N37": 0.08}}, {"eV": 3.75, "spin": "down", "filling": 0.0, "share_on_the_near_atoms": 0.9, "largest_shares": {"Si92": 0.54, "O260": 0.08}}], "included_correction_for_periodic_images_eV": 0.0}], "passivated_in_HSE06": [{"charge": "+1", "net_spin_moment_mu_B": 0, "atoms": [{"atom": "S265", "bonds_angstrom": {"O224": 1.844, "Si92": 2.202}, "bond_angles_degrees": [119.5], "iao_charge": 0.11}, {"atom": "Si92", "bonds_angstrom": {"O260": 1.605, "N37": 1.671, "N3": 1.793, "S265": 2.202}, "bond_angles_degrees": [91.0, 91.2, 108.3, 116.8, 119.0, 122.8], "iao_charge": 1.44, "iao_charge_in_the_clean_stack": 1.37}], "new_bonds_angstrom": {"Si92–S265": 2.2, "O224–S265": 1.84}, "largest_move_of_a_host_atom_angstrom": {"within 5 Å": 0.58, "beyond": 0.31}, "localised_orbitals": [{"eV": 2.26, "spin": "both", "filling": 0.0, "share_on_the_near_atoms": 0.93, "largest_shares": {"S265": 0.52, "O224": 0.2}}], "included_correction_for_periodic_images_eV": 0.14}, {"charge": "0", "net_spin_moment_mu_B": 1, "atoms": [{"atom": "S265", "bonds_angstrom": {"Si92": 2.086}, "iao_charge": -0.19}, {"atom": "Si92", "bonds_angstrom": {"O260": 1.619, "N37": 1.679, "N3": 1.825, "S265": 2.086}, "bond_angles_degrees": [90.9, 97.3, 108.8, 114.0, 115.4, 124.1], "iao_charge": 1.39, "iao_charge_in_the_clean_stack": 1.37}], "new_bonds_angstrom": {"Si92–S265": 2.09}, "largest_move_of_a_host_atom_angstrom": {"within 5 Å": 0.19, "beyond": 0.08}, "hirshfeld_spins": {"S265": 0.77}, "hyperfine_couplings_MHz": [{"atom": "S265", "isotope": "S-33", "isotropic": 15.9, "principal_values": [-68.1, -66.8, 182.6]}, {"atom": "Si92", "isotope": "Si-29", "isotropic": 29.1, "principal_values": [27.8, 29.0, 30.6]}, {"atom": "O224", "isotope": "O-17", "isotropic": -17.3, "principal_values": [-30.1, -11.0, -10.9]}, {"atom": "O258", "isotope": "O-17", "isotropic": -10.0, "principal_values": [-19.8, -5.2, -5.1]}], "localised_orbitals": [{"eV": -0.48, "spin": "up", "filling": 1.0, "share_on_the_near_atoms": 0.58, "largest_shares": {"S265": 0.42, "N9": 0.08}}, {"eV": -0.19, "spin": "down", "filling": 1.0, "share_on_the_near_atoms": 0.78, "largest_shares": {"S265": 0.6}}, {"eV": 2.0, "spin": "down", "filling": 0.0, "share_on_the_near_atoms": 0.96, "largest_shares": {"S265": 0.72}}], "included_correction_for_periodic_images_eV": 0.0}, {"charge": "−1", "net_spin_moment_mu_B": 0, "atoms": [{"atom": "S265", "bonds_angstrom": {"Si92": 1.985}, "iao_charge": -0.68}, {"atom": "Si92", "bonds_angstrom": {"O260": 1.654, "N37": 1.714, "N3": 1.963, "S265": 1.985}, "bond_angles_degrees": [86.6, 105.0, 105.8, 108.4, 111.9, 129.9], "iao_charge": 1.28, "iao_charge_in_the_clean_stack": 1.37}], "new_bonds_angstrom": {"Si92–S265": 1.99}, "largest_move_of_a_host_atom_angstrom": {"within 5 Å": 0.47, "beyond": 0.12}, "localised_orbitals": [{"eV": 1.48, "spin": "both", "filling": 1.0, "share_on_the_near_atoms": 0.96, "largest_shares": {"S265": 0.74}}, {"eV": 1.69, "spin": "both", "filling": 1.0, "share_on_the_near_atoms": 0.96, "largest_shares": {"S265": 0.74}}], "included_correction_for_periodic_images_eV": 0.18, "near_atoms_angstrom": {"Si92": [0.24, 0.41, 0.69], "S265": [-0.47, -0.49, -0.94], "N37": [-0.96, 1.34, 1.48], "O260": [1.71, 1.11, 0.95], "N3": [0.01, -0.9, 2.13], "Si172": [-1.47, -0.14, 2.26], "O258": [1.32, -2.46, 0.55], "Si97": [1.37, -1.89, 2.09], "O215": [0.11, 2.64, -1.69], "O203": [2.07, 0.98, -2.39], "Si101": [3.13, 0.31, 1.15], "Si187": [0.83, 1.86, -2.91], "O224": [-0.21, 0.81, -3.57], "N71": [2.73, -0.81, 2.37], "Si117": [-1.19, 2.15, 2.95], "H77": [0.5, -0.22, 3.99], "Si170": [-0.22, -0.73, -4.06], "O241": [1.03, -1.68, -3.68], "O234": [-1.55, -1.69, -3.82]}}], "higher_forms_with_the_passivant": {"charge +1": {"HSE06": [{"eV_higher": 0.07, "net_spin_moment_mu_B": 0, "new_bonds_angstrom": {"N37–S265": 1.87, "Si92–S265": 2.06}}], "r²SCAN": [{"eV_higher": 0.16, "net_spin_moment_mu_B": 0, "new_bonds_angstrom": {"N37–S265": 1.91, "Si92–S265": 2.06}}]}, "charge −1": {"r²SCAN": [{"eV_higher": 0.28, "net_spin_moment_mu_B": 0, "new_bonds_angstrom": {"Si92–S265": 2.2, "Si172–S265": 2.15}, "broken_bonds_angstrom": {"N56–Si172": 3.09}}]}}, "charges_tried_and_not_held_with_the_passivant": {"HSE06": {"+2": "the charge or a change of bonds went elsewhere in the stack"}, "r²SCAN": {"+3": "a hole lay in the stack's own filled states, wholly or in part", "+2": "a hole lay in the stack's own filled states, wholly or in part"}}, "run_times": ["r²SCAN relaxation in our DFT code, 27 runs (263 to 264 atoms): 37 to 510 s each on 16 vCPUs (AMD EPYC, Intel Xeon, Intel Xeon 6975P-C, Intel Xeon Platinum 8488C).", "search of the defect's forms with the learned potential PET-MAD, 3 runs (263 to 264 atoms): 337 to 477 s each on 16 vCPUs (AMD EPYC).", "r²SCAN single point with a search for lower states in our DFT code, 7 runs (263 to 264 atoms): 81 to 468 s each on 16 vCPUs (AMD EPYC, Intel Xeon).", "r²SCAN rough single points on the proposed forms in our DFT code, 3 runs (263 to 264 atoms): 54 to 98 s each on 16 vCPUs (AMD EPYC, Intel Xeon, Intel Xeon 6975P-C).", "HSE06 relaxation in our DFT code, 2 runs (263 to 264 atoms): 22 to 40 s each on one H200.", "HSE06 single point with a search for lower states in our DFT code, 3 runs (263 to 264 atoms): 28 to 40 s each on one H200.", "HSE06 relaxation in our DFT code, 9 runs (263 to 264 atoms): 174 to 2,918 s each on 16 vCPUs (AMD EPYC, Intel Xeon, Intel Xeon 6975P-C).", "HSE06 single point with a search for lower states in our DFT code (263 atoms): 30 s on one H100.", "HISS single point with a search for lower states in our DFT code, 4 runs (263 to 264 atoms): 47 to 62 s each on one H200.", "TASK single point with a search for lower states in our DFT code, 7 runs (263 to 264 atoms): 85 to 276 s each on 16 vCPUs (AMD EPYC).", "relaxations with a learned potential, and not DFT, 6 runs (264 atoms): 5 to 15 s each on one shared H100.", "HSE06 single point with a search for lower states in our DFT code, 3 runs (264 atoms): 409 to 1,984 s each on 32 vCPUs (AMD EPYC, Intel Xeon).", "HISS single point with a search for lower states in our DFT code, 3 runs (264 atoms): 690 to 1,065 s each on 32 vCPUs (AMD EPYC 9755, Intel Xeon)."]}